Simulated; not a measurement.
{"formula": "CsTl2MnCl5", "space_group": "I4/mcm", "property": "lattice thermal conductivity", "of": {"temperature_K": 600}, "method": {"name": "the phonons' Boltzmann equation with three-phonon, four-phonon and isotope scattering but none by spins, and wave-like tunnelling between branches, on forces from r²SCAN+U+rVV10", "program": "The DFT code, phono3py 4.13 and FourPhonon 1.3, with our own scripts for the force constants", "known_error": "In our tests near 300 K, some in PBEsol, crystals that were too anharmonic for this method or had imaginary modes came out at 0.3 to 4 times the measured value."}, "notes": ["The crystal is taken as perfectly ordered, and any mixing of its elements on one kind of site, as in a solid solution, would usually lower the conductivity, and greatly if their masses differ widely.", "The forces are those of the antiferromagnetic state that was calculated, at 0 K. Heat that the spins carry is left out, and so is their scattering of phonons. That scattering would lower the lattice's part, above all where the spins are disordered. In our test at 300 K, MnF₂, MnO and MnTe, and NiO and Fe₂O₃ with a U, came out at 0.7 to 1.4 times their measured conductivities, but Cr₂O₃ at 3.4 times.", "Wavevectors q are in the reciprocal axes of the conventional cell.", "The vibrations are calculated without spin–orbit coupling, which can shift them with such heavy atoms.", "The remaining notes are on the crystal's structure and ground state.", "In our tests on five chlorides and bromides, the gap in r²SCAN with a U was up to 1.5 eV too narrow.", "With spin–orbit coupling a gap in r²SCAN+U+rVV10 is usually too narrow, so it needn't be nearer the real one than the gap without.", "r²SCAN+U+rVV10 can choose the wrong magnetic order, or give one to a crystal that really has none."], "caution": "Some of these results are doubtful; see the notes after them.", "structure": {"cell": {"a": 8.507, "c": 14.667}, "sites": [["Cs", "4a", 0, 0, 0.25], ["Tl", "8h", 0.1601, 0.6601, 0], ["Mn", "4b", 0, 0.5, 0.25], ["Cl", "4c", 0, 0, 0], ["Cl", "16l", 0.1526, 0.6526, 0.3508]], "relaxed_in": "r²SCAN+U+rVV10 (U = 1.7 eV on Mn)", "starting_structure": "a calculated one from the Alexandria database"}, "values": {"conductivity_W_per_m_K": null}, "ground_state": {"method": "r²SCAN+U+rVV10", "program": "dft", "energy_above_hull_meV_per_atom": 27, "magnetic_order": "antiferromagnetic"}, "notes_on_the_results": {"notes": ["The conductivity isn't settled, since in displacements as large as thermal motion's at 600 K the cubic forces are 41.7% of the harmonic ones, and we trust force constants of the lattice at rest only up to 30%. The fitted force constants give no imaginary phonon.", "Its phonons' widths are on average 43.4% of their frequencies, counting none as over 100%, where we trust this perturbation theory only up to 8%. Without four-phonon scattering, whose calculated rates are unsure once they are so high, the mean width would be 18.4%. The solution itself came to 0.20 W/(m K), as a mean over directions. That and the figures below may be far off, and count as no values. In our tests, crystals that were too anharmonic mostly came out at 0.4 to 0.9 times their measured conductivities, but CuI at 4 times. The force constants were fitted to the forces in 66 randomly displaced supercells, with Born charges found by perturbation theory with PBEsol+U, on the crystal as relaxed in that, with a U of 3.9 eV on Mn.", "By direction, the solution came to 0.21 W/(m K) in the plane of a and b, and 0.18 along c.", "The heat capacity is 1.39 MJ/(m³ K). In displacements as large as classical thermal motion's, the cubic forces are 42% of the harmonic ones. The strongest bonds set that figure, which says little of a loosely held atom. Over all the modes, most of which carry little heat, the phonons' widths are on average 43.4% of their frequencies, and would be 18.4% without four-phonon scattering. Four-phonon collisions make 50% of the scattering of those that carry the heat.", "Half of the heat is carried by phonons below 24 cm⁻¹, and nine tenths below 116, in a spectrum that reaches 328 and whose widest gap runs from 147 to 267. Half is carried by free paths of over 0.58 nm, in modes that hold 1.1% of the heat capacity. Half is carried by phonons that are faster than 1.1 km/s, and half by those that live longer than 0.68 ps. These medians follow whichever modes still carry the heat, so more scattering can raise them.", "By frequency, in steps of 50 cm⁻¹ from zero, the shares of the heat are 69, 18, 6, 0, 0 and 2%, with 5% above 300. By branch, counted from the lowest at each wavevector, the first 6 carry 12, 19, 10, 15, 1 and 2%, and the other 48 together 41%.", "These are the 8 modes with the largest shares of the heat on this mesh of 490 wavevectors, each with its number of equivalent wavevectors, its frequency, speed and lifetime, and their joint share: branch 2 at q = (1/7, 0, 0), ×4, 9 cm⁻¹, 1.6 km/s, 10 ps, 8.9%; branch 4 at q = (1/7, 0, 1/5), ×8, 19 cm⁻¹, 2.4 km/s, 1.9 ps, 5.8%; branch 4 at q = (1/7, 1/7, 1/5), ×8, 24 cm⁻¹, 2.2 km/s, 1.7 ps, 4.2%; branch 1 at q = (1/7, 0, 0), ×4, 8 cm⁻¹, 1.3 km/s, 7.1 ps, 4.0%; branch 2 at q = (1/7, 1/7, 0), ×4, 13 cm⁻¹, 1.6 km/s, 5.0 ps, 3.5%; branch 4 at q = (1/7, 1/7, 0), ×4, 20 cm⁻¹, 2.3 km/s, 1.7 ps, 2.4%; branch 2 at q = (1/7, 0, 1/5), ×8, 10 cm⁻¹, 1.4 km/s, 2.2 ps, 2.1%; branch 1 at q = (1/7, 1/7, 0), ×4, 11 cm⁻¹, 1.2 km/s, 4.5 ps, 2.0%. The modes nearest Γ also stand for the longer waves that the mesh misses, so their shares, and those of the lowest frequencies, depend on the mesh. The four-phonon rates are sampled at random, so the lifetime and share of a mode that is scattered mostly that way can be far off.", "It would be 35% higher without four-phonon scattering, the same with one isotope of each element, and the same by relaxation times. Tunnelling between modes gives 81% of it, or 0.16 W/(m K), which is left out of the shares of the heat above. Our own correction for the longest sound waves, which phono3py's mesh samples poorly, gives 3% of the conductivity. In grains of 100 nm, whose walls scatter every phonon, it is 0.20 W/(m K), or 100% as much. That includes 0.16 W/(m K) of tunnelling, which was calculated again with the walls' scattering added to the modes' widths. Of the heat in those grains, tunnelling aside, half is carried below 25 cm⁻¹ and nine tenths below 120, and the lowest three branches carry 39%. With tunnelling, the conductivity within such a grain is 0.21 W/(m K) along a, 0.21 along b and 0.18 along c. Tunnelling isn't calculated again for the mean values without four-phonon scattering and with one isotope of each element, but is held at 0.16 W/(m K).", "By the fitted force constants, the lowest optical mode at Γ is 17 cm⁻¹, moving the atoms mostly perpendicular to c, with 100% of its kinetic energy on Tl; and the lowest mode of the waves that double the cell, at the zone-boundary point q = (0, 0, 1), is 16 cm⁻¹, moving the atoms mostly perpendicular to c, with 100% of its kinetic energy on Tl. Under 40 cm⁻¹ the fit can be off by tens of cm⁻¹, and can hide a weak instability. A mode can be low because its atoms are heavy, so these shares needn't show which atom is held most loosely.", "At 600 K its phonons are strongly damped. Heat then also shifts their frequencies, which is left out, and can change the value by a third or more.", "A separate calculation of its harmonic spectrum, by frozen waves, found no imaginary mode at its own wavevectors."]}, "run_times": {"this_property": ["Drawing of randomly displaced supercells: 1 s on 4 vCPUs (Intel Xeon).", "r²SCAN+U+rVV10 single point, 70 runs (spin-polarised): from 11 s to 96 s (both of those: 54 atoms, 4 k-points) on 16 vCPUs, summing to 42 min.", "PBEsol+U single point (18 atoms, 16 k-points, spin-polarised): 13 s on 4 vCPUs (Intel Xeon).", "PBEsol+U relaxation (18 atoms, 16 k-points, spin-polarised, 5 steps): 39 s on 4 vCPUs (Intel Xeon).", "PBEsol+U relaxation (18 atoms, 75 k-points, spin-polarised, 2 steps): 7 s on 16 vCPUs (AMD EPYC).", "PBEsol+U single point with band energies, 2 runs (18 atoms, 75 k-points, spin-polarised): 14 s (bands at 38 k-points) and 21 s (bands at 11 k-points) on 16 vCPUs.", "PBEsol+U single point with band energies (18 atoms, 75 k-points, bands at 6 k-points, spin-polarised): 49 s on 4 vCPUs (Intel Xeon).", "PBEsol+U DFPT permittivity and Born charges with their ground state (18 atoms, 16 k-points, 4×4×4 k-mesh for the density and further k-points of its own for the field's response, spin-polarised): 87 s on 16 vCPUs (Intel Xeon).", "phono3py and FourPhonon, phonon Boltzmann transport with three-phonon scattering and randomly sampled four-phonon processes, after a fit of force constants to given forces (18 atoms, 490 three-phonon q-points): 3.9 min on 16 vCPUs (Intel Xeon).", "Together these used 13 vCPU-hours."]}}